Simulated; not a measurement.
{"formula": "Ba8Pd3Au", "space_group": "R-3m", "property": "plasma frequency and Fermi velocity", "method": {"name": "r²SCAN+rVV10", "program": "The DFT code and BoltzTraP2 26.3.1", "known_error": "In our tests on 28 metals, its plasma frequencies missed the measured ones by 13% in the median and were mostly too high, most of all in the magnets Fe and FeSn, at 1.7 and 2.6 times the measured."}, "notes": ["BoltzTraP2 interpolated the bands from 781 irreducible k-points. The sums over the Fermi surface are at 300 K, without spin–orbit coupling. The plasma frequency is Drude's, unscreened. All electrons are taken to have one mean free path λ, which isn't calculated. Correlations that make electrons heavier are left out.", "These are the figures of the magnetic order that is given, and can change much with that order."], "caution": "The crystal's structure or ground state is in some doubt; see the notes after the results.", "structure": {"cell": {"a": 9.25, "c": 21.79}, "sites": [["Ba", "6c", 0, 0, 0.2454], ["Ba", "18h", 0.1624, 0.8376, 0.0877], ["Pd", "9d", 0.5, 0, 0.5], ["Au", "3b", 0, 0, 0.5]], "relaxed_in": "r²SCAN+rVV10", "starting_structure": "a calculated one from the Alexandria database"}, "values": {"plasma_frequency_eV": 2.22, "rms_fermi_velocity_1e5_m_per_s": 3.8, "resistivity_times_mean_free_path_1e-16_ohm_m2": 40.6, "lowest_plasma_frequency_eV": 2.16, "highest_plasma_frequency_eV": 2.24, "resistivity_times_mean_free_path_along_best_axis_1e-16_ohm_m2": 39.8, "resistivity_times_mean_free_path_along_worst_axis_1e-16_ohm_m2": 42.5, "spin_polarisation_of_current_percent": 43}, "ground_state": {"method": "r²SCAN+rVV10", "program": "dft", "energy_above_hull_meV_per_atom": 3, "magnetic_order": "ferromagnetic", "kind_of_order_is_decided_in_this_method": false}, "notes_on_the_results": {"notes": ["The plasma frequency is 2.24 eV in the ab plane and 2.16 along c, with a root mean square of 2.22.", "The resistivity times λ is 39.8 × 10⁻¹⁶ Ω m² in the ab plane and 42.5 along c, with a harmonic mean of 40.6.", "The mean plasma frequency is 1.87 eV for the majority spin and 1.18 eV for the minority spin, which add in squares. In these sums the two spins have 0.35 and 0.23 states per eV and atom, with root-mean-square velocities of 4.13 and 3.23 × 10⁵ m/s. With one relaxation time, the current's spin polarisation is 43%, in favour of the majority spin.", "The remaining notes are on the crystal's structure and ground state.", "The magnetic order is undecided, since no order with opposed spins was tried. DFT often gives a metal weak moments that the real one lacks, so this one's may not be real."]}, "run_times": {"this_property": ["r²SCAN+rVV10 single point with band energies, 10 runs (12 atoms, 243 k-points, spin-polarised): from 40 s (bands at 19 k-points) to 1.9 min (bands at 320 k-points) on 16 vCPUs (AMD EPYC), summing to 14 min.", "BoltzTraP2, band interpolation and Boltzmann transport, 5 runs (12 atoms): from 3 s (13 bands, 19 irreducible k-points) to 11 s (14 bands, 781 irreducible k-points) on 4 vCPUs (AMD EPYC), summing to 28 s.", "Together these used 3.8 vCPU-hours."]}}